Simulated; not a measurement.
{"formula": "LaSiTe3", "space_group": "P2_1/c", "property": "Bader charges", "method": {"name": "r²SCAN+rVV10, with Bader's analysis of the density", "program": "our DFT code", "known_error": "In our tests on over 100 crystals, our DFT code's and VASP's mean charges of an element differed by 0.01 e in the median, and by about 0.3 e at most, in perchlorates, where our DFT code's match a calculation with all the electrons."}, "notes": ["Sites are numbered by element in the order of the structure's list, and are given only where an element's atoms differ by 0.05 e or more.", "A Bader charge is not an oxidation state: in a salt it's usually smaller, and in an alloy it also counts how the atoms share the space.", "Our own script averages the atoms' charges, and gives any maximum of the density on a bond between two like atoms of a non-metal or metalloid to those atoms.", "The values leave out spin–orbit coupling.", "The remaining notes are on the crystal's structure and ground state.", "The gap in r²SCAN+rVV10 is typically 20 to 30% too narrow, by our tests.", "With spin–orbit coupling a gap in r²SCAN+rVV10 is usually too narrow, so it needn't be nearer the real one than the gap without."], "values": {"mean_charges_e": {"La": 1.76, "Si": 0.73, "Te": -0.83}, "charges_of_unlike_sites_e": {"Te1": -0.86, "Te2": -0.83, "Te3": -0.8}, "mean_basin_volumes_Å3": {"La": 23.9, "Si": 15.4, "Te": 40.4}}, "structure": {"cell": {"a": 7.375, "b": 8.463, "c": 12.472, "beta": 124.43}, "sites": [["La", "4e", 0.2092, 0.1228, 0.2505], ["Si", "4e", 0.1337, 0.5936, 0.0623], ["Te", "4e", 0.09, 0.1828, 0.9389], ["Te", "4e", 0.2887, 0.6892, 0.9397], ["Te", "4e", 0.4122, 0.0266, 0.777]], "relaxed_in": "r²SCAN+rVV10", "starting_structure": "a calculated one from the Alexandria database"}, "ground_state": {"method": "r²SCAN+rVV10", "program": "our DFT code", "energy_above_hull_meV_per_atom": 1, "magnetic_order": "none"}, "run_times": {"this_property": ["Our DFT code, r²SCAN+rVV10 single point with Bader charges (20 atoms, 60 k-points): 26 s on 16 vCPUs (AMD EPYC)."]}}